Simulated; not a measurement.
{"material": "monolayer MoSi₂N₄ on Os(10-10)", "family": "contacts to monolayer semiconductors", "design": {"channel": "MoSi2N4", "contact": "Os", "face": "(10-10)"}, "system": "monolayer MoSi₂N₄ on Os(10-10)", "channel": "MoSi₂N₄", "contact": "Os", "contact_structure": "hcp", "contact_face": "(10-10)", "method": "One unstrained sheet on a slab of the contact, relaxed in r²SCAN+rVV10 by our DFT code, with 0.1 eV of Gaussian smearing, from a structure that the learned potential PET-MAD had chosen and relaxed. The free sheet's HSE06 band edges, with spin–orbit shifts from r²SCAN in VASP, are placed by the electrostatic potential at the sheet's innermost atoms. The values are the cells' weighted mean.", "check_against_measurements": {"summary": "Against published spectra of 18 monolayers on clean conductors (such as those of Bruix et al.), hole barriers were 0.20 eV off (root mean square, and 0.64 at worst), and the change from one channel to another 0.13 eV off, while three monolayer transistors' electron barriers (Xing et al. and Liu et al.) were 0.16 to 0.63 eV under the calculated ones. The change from one contact to another is much less sure: in those spectra it was 0.23 eV off, no better than predicting no change (0.20), and in devices, mostly of thicker flakes that were calculated as one sheet, it was 0.34 eV off against 0.42, a gain that rests on one laboratory's series, with only 5 of 14 large calculated changes measured at half their size or more. One more measured contact gave no result, as its relaxation didn't settle. A later comparison, with one spectrum each of MoSSe, WSSe, PtTe₂, phosphorene, arsenene and PbI₂ (such as that of Sakano et al.), was worse: their hole barriers were 0.38 eV off (0.73 for phosphorene), and a change of channel 0.41 eV, against 0.73 for predicting none. Beyond those, only the dichalcogenides of Mo and W, PtSe₂, InSe and GaSe were compared. The other properties, the metallic compounds and most of the other contacts weren't.", "properties": {"electron barrier": {"bar": "missed, with an error of 0.23 eV in a change of contact in spectra, against 0.20 for predicting no change, though it met the bar in devices and, over all the spectra, for a change of channel", "least_change_taken_as_resolved": "0.45 eV"}, "hole barrier": {"bar": "missed, with an error of 0.23 eV in a change of contact in spectra, against 0.20 for predicting no change, though it met the bar in devices and, over all the spectra, for a change of channel", "least_change_taken_as_resolved": "0.45 eV"}}, "failed": {"a barrier's change between two contacts, against spectra": "an error in a change of 0.23 eV, against a bar of 0.40 and 0.20 for predicting no change, though it beat that against devices"}}, "limits": "This is an ideal, clean and static contact to an undoped sheet, unlike a metal that is evaporated straight onto one. The free sheet's edges are moved rigidly, which leaves out the contact's screening of the gap and the mixing of their states. Barriers read from transistors can be far lower. Only pure Fe, Co and Ni have spin, and no charge density wave is looked for, though a contact's free top layer can relax into one. The sheet can shift one thin slab's work function by up to about 0.3 eV.", "definitions": "The electron barrier is the sheet's conduction edge less the Fermi level, and the hole barrier the Fermi level less its valence edge. The spacing is between the two facing planes of atoms. The work of separation parts the two without letting either relax.", "free_sheet": {"structure": "MoSi₂N₄ type (α₁)", "lattice_A": [2.889, 2.889], "ionisation_energy_eV": 5.873, "electron_affinity_eV": 3.496}, "values": {"electron_barrier_eV": 0.515, "hole_barrier_eV": 1.862, "work_function_of_slab_underside_eV": 5.166, "vacuum_level_change_on_adding_sheet_eV": -1.155, "rigid_work_of_separation_J_per_m2": 0.526, "spacing_between_outer_planes_A": 2.982}, "cells": [{"contact_thickness": "8 planes", "contact_strains": [0.0333, -0.0337], "area_A2": 93.98, "weight": 0.5, "values": {"electron_barrier_eV": 0.478, "hole_barrier_eV": 1.899, "work_function_of_slab_underside_eV": 5.175, "vacuum_level_change_on_adding_sheet_eV": -1.2, "rigid_work_of_separation_J_per_m2": 0.53, "spacing_between_outer_planes_A": 2.954}, "largest_force_eV_per_A": 0.028, "structure_from_learned_potential": {"cell_A": [[0.0, 5.004, 0.0], [-18.78, -2.502, 0.0], [0.0, 0.0, 31.322]], "symbols": ["Mo", "N", "Si", "N", "N", "Si", "N", "Mo", "N", "Si", "N", "N", "Si", "N", "Mo", "N", "Si", "N", "N", "Si", "N", "Mo", "N", "Si", "N", "N", "Si", "N", "Mo", "N", "Si", "N", "N", "Si", "N", "Mo", "N", "Si", "N", "N", "Si", "N", "Mo", "N", "Si", "N", "N", "Si", "N", "Mo", "N", "Si", "N", "N", "Si", "N", "Mo", "N", "Si", "N", "N", "Si", "N", "Mo", "N", "Si", "N", "N", "Si", "N", "Mo", "N", "Si", "N", "N", "Si", "N", "Mo", "N", "Si", "N", "N", "Si", "N", "Mo", "N", "Si", "N", "N", "Si", "N", "Os", "Os", "Os", "Os", "Os", "Os", "Os", "Os", "Os", "Os", "Os", "Os", "Os", "Os", "Os", "Os", "Os", "Os", "Os", "Os", "Os", "Os", "Os", "Os", "Os", "Os", "Os", "Os", "Os", "Os", "Os", "Os", "Os", "Os", "Os", "Os", "Os", "Os", "Os", "Os", "Os", "Os", "Os", "Os", "Os", "Os", "Os", "Os", "Os", "Os", "Os", "Os", "Os", "Os", "Os", "Os", "Os", "Os", "Os", "Os", "Os", "Os", "Os", "Os"], "positions_A": [[-29.529, 1.748, 20.818], [-29.517, 3.42, 22.071], [-29.522, 3.427, 23.804], [-28.064, 2.589, 24.274], [-29.538, 3.415, 19.555], [-29.559, 3.39, 17.84], [-28.139, 2.542, 17.303], [-26.64, 1.74, 20.736], [-26.622, 3.412, 21.996], [-26.627, 3.415, 23.733], [-25.176, 2.576, 24.202], [-26.659, 3.397, 19.471], [-26.692, 3.398, 17.757], [-25.257, 2.572, 17.132], [-28.084, 4.244, 20.782], [-28.066, 5.916, 22.038], [-28.072, 5.923, 23.772], [-26.617, 5.084, 24.237], [-28.119, 5.906, 19.526], [-28.123, 5.889, 17.816], [-26.696, 5.062, 17.293], [-23.755, 1.748, 20.668], [-23.745, 3.414, 21.928], [-23.747, 3.411, 23.668], [-22.308, 2.575, 24.165], [-23.79, 3.419, 19.388], [-23.767, 3.407, 17.673], [-22.301, 2.606, 17.218], [-25.199, 4.247, 20.696], [-25.181, 5.915, 21.955], [-25.185, 5.914, 23.695], [-23.741, 5.076, 24.176], [-25.196, 5.922, 19.409], [-25.241, 5.896, 17.693], [-23.766, 5.075, 17.11], [-20.868, 1.764, 20.663], [-20.877, 3.428, 21.925], [-20.872, 3.418, 23.666], [-19.441, 2.588, 24.201], [-20.831, 3.45, 19.373], [-20.846, 3.448, 17.654], [-19.347, 2.63, 17.13], [-22.311, 4.254, 20.653], [-22.311, 5.922, 21.917], [-22.31, 5.915, 23.658], [-20.875, 5.082, 24.175], [-22.319, 5.91, 19.383], [-22.309, 5.944, 17.672], [-20.837, 5.146, 17.111], [-17.979, 1.769, 20.738], [-17.999, 3.438, 21.996], [-17.993, 3.43, 23.733], [-16.556, 2.603, 24.274], [-17.966, 3.434, 19.48], [-17.921, 3.462, 17.773], [-16.478, 2.622, 17.318], [-19.423, 4.273, 20.696], [-19.441, 5.937, 21.955], [-19.435, 5.926, 23.694], [-18.002, 5.098, 24.236], [-19.417, 5.955, 19.415], [-19.371, 5.954, 17.702], [-17.916, 5.121, 17.291], [-15.085, 1.768, 20.818], [-15.1, 3.438, 22.072], [-15.098, 3.437, 23.804], [-13.649, 2.607, 24.322], [-15.069, 3.444, 19.56], [-15.05, 3.438, 17.848], [-13.631, 2.58, 17.381], [-16.532, 4.273, 20.781], [-16.552, 5.941, 22.037], [-16.548, 5.937, 23.772], [-15.105, 5.109, 24.305], [-16.502, 5.947, 19.52], [-16.49, 5.955, 17.805], [-15.045, 5.106, 17.327], [-12.192, 1.754, 20.836], [-12.191, 3.427, 22.091], [-12.193, 3.433, 23.822], [-10.736, 2.597, 24.305], [-12.194, 3.419, 19.582], [-12.207, 3.411, 17.871], [-10.798, 2.55, 17.318], [-13.638, 4.264, 20.838], [-13.645, 5.936, 22.091], [-13.646, 5.939, 23.822], [-12.192, 5.106, 24.322], [-13.637, 5.929, 19.587], [-13.622, 5.929, 17.878], [-12.213, 5.067, 17.378], [-2.325, 3.34, 14.741], [-0.082, 0.034, 14.749], [-4.742, 1.96, 14.744], [-6.97, 0.268, 14.748], [-11.683, 2.176, 14.665], [-9.411, -1.19, 14.659], [-14.133, 0.644, 14.656], [-16.419, -0.984, 14.655], [-18.748, 0.025, 13.988], [-16.495, 1.533, 13.982], [-2.412, 0.885, 13.982], [-4.629, -0.575, 13.979], [-9.323, 1.289, 13.982], [-7.08, 2.785, 13.99], [-11.771, -0.326, 13.994], [-14.055, -1.863, 13.989], [-1.174, 4.222, 12.419], [-17.607, -1.72, 12.419], [-3.521, 2.659, 12.419], [-5.869, 1.095, 12.419], [-10.564, 2.971, 12.419], [-8.216, -0.469, 12.419], [-12.912, 1.408, 12.419], [-15.259, -0.156, 12.419], [-17.607, 0.782, 11.642], [-15.259, 2.346, 11.642], [-1.174, 1.72, 11.642], [-3.521, 0.156, 11.642], [-8.216, 2.033, 11.642], [-5.869, 3.597, 11.642], [-10.564, 0.469, 11.642], [-12.912, -1.095, 11.642], [0.0, 5.004, 10.02], [-16.433, -0.938, 10.02], [-2.348, 3.44, 10.02], [-4.695, 1.877, 10.02], [-9.39, 3.753, 10.02], [-7.043, 0.313, 10.02], [-11.738, 2.189, 10.02], [-14.085, 0.626, 10.02], [-16.433, 1.564, 9.235], [-14.085, -1.877, 9.235], [-18.78, 0.0, 9.235], [-2.348, 0.938, 9.235], [-7.043, 2.815, 9.235], [-4.695, -0.626, 9.235], [-9.39, 1.251, 9.235], [-11.738, -0.313, 9.235], [-17.607, -1.72, 7.664], [-15.259, -0.156, 7.664], [-1.174, 4.222, 7.664], [-3.521, 2.659, 7.664], [-8.216, -0.469, 7.664], [-5.869, 1.095, 7.664], [-10.564, 2.971, 7.664], [-12.912, 1.408, 7.664], [-15.259, 2.346, 7.0], [-12.912, -1.095, 7.0], [-17.607, 0.782, 7.0], [-1.174, 1.72, 7.0], [-5.869, 3.597, 7.0], [-3.521, 0.156, 7.0], [-8.216, 2.033, 7.0], [-10.564, 0.469, 7.0]]}, "structure_after_dft": {"cell_A": [[0.0, 5.004, 0.0], [-18.78, -2.502, 0.0], [0.0, 0.0, 31.322]], "symbols": ["Mo", "N", "Si", "N", "N", "Si", "N", "Mo", "N", "Si", "N", "N", "Si", "N", "Mo", "N", "Si", "N", "N", "Si", "N", "Mo", "N", "Si", "N", "N", "Si", "N", "Mo", "N", "Si", "N", "N", "Si", "N", "Mo", "N", "Si", "N", "N", "Si", "N", "Mo", "N", "Si", "N", "N", "Si", "N", "Mo", "N", "Si", "N", "N", "Si", "N", "Mo", "N", "Si", "N", "N", "Si", "N", "Mo", "N", "Si", "N", "N", "Si", "N", "Mo", "N", "Si", "N", "N", "Si", "N", "Mo", "N", "Si", "N", "N", "Si", "N", "Mo", "N", "Si", "N", "N", "Si", "N", "Os", "Os", "Os", "Os", "Os", "Os", "Os", "Os", "Os", "Os", "Os", "Os", "Os", "Os", "Os", "Os", "Os", "Os", "Os", "Os", "Os", "Os", "Os", "Os", "Os", "Os", "Os", "Os", "Os", "Os", "Os", "Os", "Os", "Os", "Os", "Os", "Os", "Os", "Os", "Os", "Os", "Os", "Os", "Os", "Os", "Os", "Os", "Os", "Os", "Os", "Os", "Os", "Os", "Os", "Os", "Os", "Os", "Os", "Os", "Os", "Os", "Os", "Os", "Os"], "positions_A": [[-29.52, 1.735, 20.916], [-29.513, 3.405, 22.158], [-29.516, 3.408, 23.891], [-28.065, 2.572, 24.374], [-29.524, 3.403, 19.671], [-29.532, 3.39, 17.938], [-28.097, 2.55, 17.439], [-26.63, 1.731, 20.881], [-26.62, 3.4, 22.127], [-26.624, 3.402, 23.862], [-25.176, 2.566, 24.343], [-26.64, 3.395, 19.636], [-26.652, 3.396, 17.902], [-25.211, 2.564, 17.368], [-28.075, 4.234, 20.901], [-28.066, 5.904, 22.144], [-28.069, 5.907, 23.878], [-26.619, 5.071, 24.358], [-28.09, 5.899, 19.66], [-28.09, 5.891, 17.929], [-26.652, 5.062, 17.437], [-23.743, 1.734, 20.853], [-23.738, 3.402, 22.098], [-23.738, 3.4, 23.834], [-22.296, 2.565, 24.327], [-23.756, 3.403, 19.603], [-23.75, 3.397, 17.868], [-22.296, 2.577, 17.406], [-25.188, 4.236, 20.864], [-25.178, 5.903, 22.11], [-25.18, 5.903, 23.845], [-23.736, 5.067, 24.332], [-25.188, 5.906, 19.612], [-25.204, 5.895, 17.875], [-23.749, 5.065, 17.36], [-20.854, 1.74, 20.849], [-20.857, 3.406, 22.096], [-20.855, 3.403, 23.832], [-19.417, 2.57, 24.341], [-20.84, 3.413, 19.597], [-20.847, 3.415, 17.859], [-19.381, 2.587, 17.364], [-22.298, 4.237, 20.846], [-22.297, 5.904, 22.093], [-22.297, 5.903, 23.829], [-20.857, 5.069, 24.331], [-22.302, 5.901, 19.6], [-22.3, 5.913, 17.866], [-20.844, 5.095, 17.365], [-17.964, 1.742, 20.88], [-17.974, 3.41, 22.125], [-17.97, 3.408, 23.86], [-16.53, 2.576, 24.372], [-17.958, 3.408, 19.637], [-17.943, 3.422, 17.905], [-16.498, 2.585, 17.442], [-19.409, 4.245, 20.863], [-19.417, 5.912, 22.108], [-19.414, 5.908, 23.844], [-17.975, 5.076, 24.356], [-19.404, 5.918, 19.613], [-19.39, 5.918, 17.878], [-17.941, 5.086, 17.432], [-15.074, 1.743, 20.913], [-15.081, 3.411, 22.156], [-15.079, 3.411, 23.89], [-13.633, 2.579, 24.392], [-15.067, 3.413, 19.671], [-15.059, 3.41, 17.937], [-13.625, 2.568, 17.473], [-16.519, 4.245, 20.898], [-16.528, 5.913, 22.142], [-16.525, 5.912, 23.876], [-15.082, 5.08, 24.385], [-16.506, 5.914, 19.654], [-16.504, 5.921, 17.919], [-15.057, 5.08, 17.444], [-12.183, 1.737, 20.922], [-12.182, 3.406, 22.166], [-12.183, 3.41, 23.898], [-10.733, 2.575, 24.386], [-12.184, 3.403, 19.682], [-12.191, 3.402, 17.949], [-10.759, 2.555, 17.444], [-13.628, 4.241, 20.922], [-13.632, 5.911, 22.165], [-13.631, 5.913, 23.898], [-12.183, 5.08, 24.393], [-13.628, 5.908, 19.684], [-13.62, 5.91, 17.954], [-12.191, 5.064, 17.474], [-2.336, 3.397, 14.476], [-0.031, 0.016, 14.48], [-4.708, 1.921, 14.479], [-7.012, 0.287, 14.476], [-11.717, 2.182, 14.453], [-9.397, -1.221, 14.452], [-14.106, 0.629, 14.451], [-16.428, -0.957, 14.452], [-18.766, 0.012, 13.785], [-16.453, 1.55, 13.783], [-2.375, 0.916, 13.785], [-4.664, -0.601, 13.786], [-9.365, 1.27, 13.784], [-7.061, 2.8, 13.787], [-11.749, -0.32, 13.785], [-14.077, -1.87, 13.785], [-1.174, 4.222, 12.21], [-17.607, -1.72, 12.21], [-3.521, 2.659, 12.21], [-5.869, 1.095, 12.21], [-10.564, 2.971, 12.21], [-8.216, -0.469, 12.21], [-12.912, 1.408, 12.21], [-15.259, -0.156, 12.21], [-17.607, 0.782, 11.426], [-15.259, 2.346, 11.426], [-1.174, 1.72, 11.426], [-3.521, 0.156, 11.426], [-8.216, 2.033, 11.426], [-5.869, 3.597, 11.426], [-10.564, 0.469, 11.426], [-12.912, -1.095, 11.426], [0.0, 5.004, 9.814], [-16.433, -0.938, 9.814], [-2.348, 3.44, 9.814], [-4.695, 1.877, 9.814], [-9.39, 3.753, 9.814], [-7.043, 0.313, 9.814], [-11.738, 2.189, 9.814], [-14.085, 0.626, 9.814], [-16.433, 1.564, 9.042], [-14.085, -1.877, 9.042], [-18.78, 0.0, 9.042], [-2.348, 0.938, 9.042], [-7.043, 2.815, 9.042], [-4.695, -0.626, 9.042], [-9.39, 1.251, 9.042], [-11.738, -0.313, 9.042], [-17.607, -1.72, 7.456], [-15.259, -0.156, 7.456], [-1.174, 4.222, 7.456], [-3.521, 2.659, 7.456], [-8.216, -0.469, 7.456], [-5.869, 1.095, 7.456], [-10.564, 2.971, 7.456], [-12.912, 1.408, 7.456], [-15.259, 2.346, 6.772], [-12.912, -1.095, 6.772], [-17.607, 0.782, 6.772], [-1.174, 1.72, 6.772], [-5.869, 3.597, 6.772], [-3.521, 0.156, 6.772], [-8.216, 2.033, 6.772], [-10.564, 0.469, 6.772]]}}, {"contact_thickness": "10 planes", "contact_strains": [0.0333, -0.0337], "area_A2": 93.98, "weight": 0.5, "values": {"electron_barrier_eV": 0.553, "hole_barrier_eV": 1.824, "work_function_of_slab_underside_eV": 5.157, "vacuum_level_change_on_adding_sheet_eV": -1.109, "rigid_work_of_separation_J_per_m2": 0.521, "spacing_between_outer_planes_A": 3.01}, "largest_force_eV_per_A": 0.013, "structure_from_learned_potential": {"cell_A": [[0.0, 5.004, 0.0], [-18.78, -2.502, 0.0], [0.0, 0.0, 33.698]], "symbols": ["Mo", "N", "Si", "N", "N", "Si", "N", "Mo", "N", "Si", "N", "N", "Si", "N", "Mo", "N", "Si", "N", "N", "Si", "N", "Mo", "N", "Si", "N", "N", "Si", "N", "Mo", "N", "Si", "N", "N", "Si", "N", "Mo", "N", "Si", "N", "N", "Si", "N", "Mo", "N", "Si", "N", "N", "Si", "N", "Mo", "N", "Si", "N", "N", "Si", "N", "Mo", "N", "Si", "N", "N", "Si", "N", "Mo", "N", "Si", "N", "N", "Si", "N", "Mo", "N", "Si", "N", "N", "Si", "N", "Mo", "N", "Si", "N", "N", "Si", "N", "Mo", "N", "Si", "N", "N", "Si", "N", "Os", "Os", "Os", "Os", "Os", "Os", "Os", "Os", "Os", "Os", "Os", "Os", "Os", "Os", "Os", "Os", "Os", "Os", "Os", "Os", "Os", "Os", "Os", "Os", "Os", "Os", "Os", "Os", "Os", "Os", "Os", "Os", "Os", "Os", "Os", "Os", "Os", "Os", "Os", "Os", "Os", "Os", "Os", "Os", "Os", "Os", "Os", "Os", "Os", "Os", "Os", "Os", "Os", "Os", "Os", "Os", "Os", "Os", "Os", "Os", "Os", "Os", "Os", "Os", "Os", "Os", "Os", "Os", "Os", "Os", "Os", "Os", "Os", "Os", "Os", "Os", "Os", "Os", "Os", "Os"], "positions_A": [[-22.124, 2.083, 23.193], [-22.139, 3.752, 24.448], [-22.137, 3.751, 26.18], [-20.688, 2.921, 26.698], [-22.108, 3.76, 21.935], [-22.09, 3.754, 20.222], [-20.671, 2.897, 19.756], [-19.232, 2.07, 23.212], [-19.23, 3.743, 24.467], [-19.232, 3.747, 26.198], [-17.774, 2.912, 26.681], [-19.234, 3.735, 21.958], [-19.247, 3.727, 20.246], [-17.838, 2.866, 19.694], [-20.678, 4.579, 23.213], [-20.684, 6.25, 24.467], [-20.685, 6.252, 26.198], [-19.23, 5.42, 26.698], [-20.677, 6.245, 21.962], [-20.662, 6.245, 20.253], [-19.253, 5.383, 19.753], [-16.344, 2.059, 23.156], [-16.326, 3.731, 24.413], [-16.331, 3.737, 26.147], [-14.875, 2.898, 26.61], [-16.38, 3.72, 21.901], [-16.383, 3.704, 20.19], [-14.956, 2.877, 19.666], [-17.789, 4.567, 23.194], [-17.776, 6.239, 24.447], [-17.78, 6.245, 26.18], [-16.322, 5.407, 26.649], [-17.798, 6.234, 21.93], [-17.819, 6.208, 20.215], [-16.399, 5.361, 19.677], [-13.459, 2.062, 23.068], [-13.441, 3.729, 24.327], [-13.444, 3.728, 26.066], [-12.0, 2.89, 26.547], [-13.457, 3.737, 21.782], [-13.501, 3.711, 20.066], [-12.027, 2.89, 19.483], [-14.9, 4.559, 23.109], [-14.882, 6.231, 24.369], [-14.886, 6.234, 26.106], [-13.435, 5.394, 26.574], [-14.92, 6.216, 21.844], [-14.953, 6.217, 20.13], [-13.517, 5.391, 19.504], [-10.57, 2.067, 23.025], [-10.57, 3.735, 24.29], [-10.569, 3.728, 26.03], [-9.135, 2.895, 26.548], [-10.578, 3.724, 21.756], [-10.568, 3.759, 20.045], [-9.096, 2.96, 19.485], [-12.014, 4.566, 23.04], [-12.005, 6.233, 24.3], [-12.006, 6.229, 26.04], [-10.567, 5.393, 26.537], [-12.05, 6.238, 21.76], [-12.026, 6.226, 20.045], [-10.56, 5.425, 19.591], [-7.682, 2.086, 23.071], [-7.7, 3.749, 24.33], [-7.693, 3.738, 26.068], [-6.261, 2.91, 26.611], [-7.675, 3.768, 21.789], [-7.63, 3.768, 20.077], [-6.175, 2.935, 19.666], [-9.127, 4.581, 23.037], [-9.136, 6.245, 24.299], [-9.132, 6.235, 26.04], [-7.7, 5.404, 26.575], [-9.089, 6.267, 21.746], [-9.106, 6.266, 20.028], [-7.606, 5.448, 19.504], [-4.79, 2.085, 23.156], [-4.811, 3.753, 24.412], [-4.806, 3.748, 26.147], [-3.364, 2.92, 26.68], [-4.76, 3.759, 21.895], [-4.749, 3.769, 20.179], [-3.304, 2.92, 19.7], [-6.237, 4.586, 23.113], [-6.257, 6.254, 24.372], [-6.252, 6.246, 26.108], [-4.815, 5.418, 26.65], [-6.225, 6.251, 21.855], [-6.18, 6.28, 20.148], [-4.737, 5.44, 19.692], [-2.396, 3.459, 17.033], [0.055, -0.014, 17.042], [-4.682, 1.831, 17.032], [-7.124, 0.348, 17.126], [-11.784, 2.274, 17.12], [-9.367, -1.351, 17.118], [-14.012, 0.581, 17.124], [-16.454, -0.876, 17.035], [-18.813, -0.012, 16.369], [-16.365, 1.602, 16.358], [-2.318, 0.952, 16.364], [-4.757, -0.656, 16.357], [-9.454, 1.198, 16.357], [-7.01, 2.84, 16.364], [-11.671, -0.261, 16.354], [-14.122, -1.906, 16.365], [-1.174, 4.222, 14.796], [-17.607, -1.72, 14.796], [-3.521, 2.659, 14.796], [-5.869, 1.095, 14.796], [-10.564, 2.971, 14.796], [-8.216, -0.469, 14.796], [-12.912, 1.408, 14.796], [-15.259, -0.156, 14.796], [-17.607, 0.782, 14.014], [-15.259, 2.346, 14.014], [-1.174, 1.72, 14.014], [-3.521, 0.156, 14.014], [-8.216, 2.033, 14.014], [-5.869, 3.597, 14.014], [-10.564, 0.469, 14.014], [-12.912, -1.095, 14.014], [0.0, 5.004, 12.407], [-16.433, -0.938, 12.407], [-2.348, 3.44, 12.407], [-4.695, 1.877, 12.407], [-9.39, 3.753, 12.407], [-7.043, 0.313, 12.407], [-11.738, 2.189, 12.407], [-14.085, 0.626, 12.407], [-16.433, 1.564, 11.634], [-14.085, -1.877, 11.634], [-18.78, 0.0, 11.634], [-2.348, 0.938, 11.634], [-7.043, 2.815, 11.634], [-4.695, -0.626, 11.634], [-9.39, 1.251, 11.634], [-11.738, -0.313, 11.634], [-17.607, -1.72, 10.024], [-15.259, -0.156, 10.024], [-1.174, 4.222, 10.024], [-3.521, 2.659, 10.024], [-8.216, -0.469, 10.024], [-5.869, 1.095, 10.024], [-10.564, 2.971, 10.024], [-12.912, 1.408, 10.024], [-15.259, 2.346, 9.234], [-12.912, -1.095, 9.234], [-17.607, 0.782, 9.234], [-1.174, 1.72, 9.234], [-5.869, 3.597, 9.234], [-3.521, 0.156, 9.234], [-8.216, 2.033, 9.234], [-10.564, 0.469, 9.234], [-16.433, -0.938, 7.665], [-14.085, 0.626, 7.665], [0.0, 5.004, 7.665], [-2.348, 3.44, 7.665], [-7.043, 0.313, 7.665], [-4.695, 1.877, 7.665], [-9.39, 3.753, 7.665], [-11.738, 2.189, 7.665], [-14.085, -1.877, 7.0], [-11.738, -0.313, 7.0], [-16.433, 1.564, 7.0], [-18.78, 0.0, 7.0], [-4.695, -0.626, 7.0], [-2.348, 0.938, 7.0], [-7.043, 2.815, 7.0], [-9.39, 1.251, 7.0]]}, "structure_after_dft": {"cell_A": [[0.0, 5.004, 0.0], [-18.78, -2.502, 0.0], [0.0, 0.0, 33.698]], "symbols": ["Mo", "N", "Si", "N", "N", "Si", "N", "Mo", "N", "Si", "N", "N", "Si", "N", "Mo", "N", "Si", "N", "N", "Si", "N", "Mo", "N", "Si", "N", "N", "Si", "N", "Mo", "N", "Si", "N", "N", "Si", "N", "Mo", "N", "Si", "N", "N", "Si", "N", "Mo", "N", "Si", "N", "N", "Si", "N", "Mo", "N", "Si", "N", "N", "Si", "N", "Mo", "N", "Si", "N", "N", "Si", "N", "Mo", "N", "Si", "N", "N", "Si", "N", "Mo", "N", "Si", "N", "N", "Si", "N", "Mo", "N", "Si", "N", "N", "Si", "N", "Mo", "N", "Si", "N", "N", "Si", "N", "Os", "Os", "Os", "Os", "Os", "Os", "Os", "Os", "Os", "Os", "Os", "Os", "Os", "Os", "Os", "Os", "Os", "Os", "Os", "Os", "Os", "Os", "Os", "Os", "Os", "Os", "Os", "Os", "Os", "Os", "Os", "Os", "Os", "Os", "Os", "Os", "Os", "Os", "Os", "Os", "Os", "Os", "Os", "Os", "Os", "Os", "Os", "Os", "Os", "Os", "Os", "Os", "Os", "Os", "Os", "Os", "Os", "Os", "Os", "Os", "Os", "Os", "Os", "Os", "Os", "Os", "Os", "Os", "Os", "Os", "Os", "Os", "Os", "Os", "Os", "Os", "Os", "Os", "Os", "Os"], "positions_A": [[-22.121, 2.062, 23.33], [-22.127, 3.73, 24.573], [-22.125, 3.73, 26.307], [-20.679, 2.897, 26.809], [-22.114, 3.732, 22.087], [-22.107, 3.729, 20.353], [-20.672, 2.889, 19.885], [-19.23, 2.057, 23.338], [-19.229, 3.726, 24.582], [-19.23, 3.728, 26.314], [-17.781, 2.894, 26.804], [-19.23, 3.723, 22.097], [-19.236, 3.723, 20.364], [-17.804, 2.876, 19.861], [-20.675, 4.561, 23.338], [-20.678, 6.23, 24.581], [-20.678, 6.232, 26.314], [-19.23, 5.398, 26.809], [-20.675, 6.228, 22.098], [-20.667, 6.23, 20.367], [-19.236, 5.385, 19.886], [-16.342, 2.052, 23.32], [-16.334, 3.722, 24.564], [-16.336, 3.724, 26.297], [-14.887, 2.888, 26.779], [-16.354, 3.718, 22.078], [-16.354, 3.711, 20.347], [-14.916, 2.88, 19.853], [-17.786, 4.557, 23.332], [-17.781, 6.226, 24.576], [-17.783, 6.229, 26.309], [-16.333, 5.393, 26.793], [-17.79, 6.225, 22.088], [-17.796, 6.214, 20.355], [-16.36, 5.375, 19.857], [-13.454, 2.054, 23.288], [-13.445, 3.721, 24.533], [-13.447, 3.721, 26.269], [-12.003, 2.885, 26.756], [-13.455, 3.723, 22.037], [-13.468, 3.714, 20.301], [-12.015, 2.884, 19.789], [-14.897, 4.554, 23.303], [-14.888, 6.222, 24.548], [-14.891, 6.224, 26.283], [-13.444, 5.388, 26.766], [-14.905, 6.218, 22.059], [-14.916, 6.218, 20.325], [-13.475, 5.386, 19.797], [-10.564, 2.054, 23.271], [-10.563, 3.722, 24.518], [-10.563, 3.721, 26.253], [-9.123, 2.886, 26.754], [-10.567, 3.719, 22.026], [-10.566, 3.73, 20.291], [-9.111, 2.909, 19.792], [-12.009, 4.556, 23.277], [-12.004, 6.224, 24.522], [-12.005, 6.223, 26.258], [-10.563, 5.387, 26.751], [-12.02, 6.225, 22.028], [-12.015, 6.219, 20.294], [-10.562, 5.398, 19.825], [-7.675, 2.061, 23.286], [-7.682, 3.728, 24.53], [-7.68, 3.724, 26.266], [-6.24, 2.892, 26.776], [-7.671, 3.734, 22.036], [-7.659, 3.734, 20.301], [-6.21, 2.902, 19.848], [-9.12, 4.561, 23.274], [-9.123, 6.227, 24.52], [-9.122, 6.224, 26.256], [-7.682, 5.392, 26.763], [-9.109, 6.233, 22.023], [-9.114, 6.236, 20.286], [-7.651, 5.407, 19.793], [-4.785, 2.062, 23.316], [-4.793, 3.73, 24.56], [-4.791, 3.728, 26.295], [-3.348, 2.897, 26.802], [-4.774, 3.731, 22.072], [-4.772, 3.737, 20.337], [-3.325, 2.897, 19.86], [-6.23, 4.563, 23.3], [-6.239, 6.231, 24.545], [-6.236, 6.229, 26.28], [-4.795, 5.397, 26.79], [-6.225, 6.23, 22.057], [-6.212, 6.242, 20.324], [-4.767, 5.406, 19.858], [-2.362, 3.448, 16.818], [0.015, -0.01, 16.818], [-4.694, 1.857, 16.82], [-7.067, 0.329, 16.84], [-11.749, 2.225, 16.839], [-9.38, -1.286, 16.838], [-14.059, 0.604, 16.836], [-16.437, -0.912, 16.82], [-18.794, -0.011, 16.125], [-16.409, 1.582, 16.124], [-2.337, 0.948, 16.124], [-4.716, -0.641, 16.123], [-9.416, 1.23, 16.125], [-7.027, 2.828, 16.125], [-11.709, -0.29, 16.126], [-14.104, -1.892, 16.126], [-1.174, 4.222, 14.556], [-17.607, -1.72, 14.556], [-3.521, 2.659, 14.556], [-5.869, 1.095, 14.556], [-10.564, 2.971, 14.556], [-8.216, -0.469, 14.556], [-12.912, 1.408, 14.556], [-15.259, -0.156, 14.556], [-17.607, 0.782, 13.784], [-15.259, 2.346, 13.784], [-1.174, 1.72, 13.784], [-3.521, 0.156, 13.784], [-8.216, 2.033, 13.784], [-5.869, 3.597, 13.784], [-10.564, 0.469, 13.784], [-12.912, -1.095, 13.784], [0.0, 5.004, 12.187], [-16.433, -0.938, 12.187], [-2.348, 3.44, 12.187], [-4.695, 1.877, 12.187], [-9.39, 3.753, 12.187], [-7.043, 0.313, 12.187], [-11.738, 2.189, 12.187], [-14.085, 0.626, 12.187], [-16.433, 1.564, 11.396], [-14.085, -1.877, 11.396], [-18.78, 0.0, 11.396], [-2.348, 0.938, 11.396], [-7.043, 2.815, 11.396], [-4.695, -0.626, 11.396], [-9.39, 1.251, 11.396], [-11.738, -0.313, 11.396], [-17.607, -1.72, 9.8], [-15.259, -0.156, 9.8], [-1.174, 4.222, 9.8], [-3.521, 2.659, 9.8], [-8.216, -0.469, 9.8], [-5.869, 1.095, 9.8], [-10.564, 2.971, 9.8], [-12.912, 1.408, 9.8], [-15.259, 2.346, 9.028], [-12.912, -1.095, 9.028], [-17.607, 0.782, 9.028], [-1.174, 1.72, 9.028], [-5.869, 3.597, 9.028], [-3.521, 0.156, 9.028], [-8.216, 2.033, 9.028], [-10.564, 0.469, 9.028], [-16.433, -0.938, 7.453], [-14.085, 0.626, 7.453], [0.0, 5.004, 7.453], [-2.348, 3.44, 7.453], [-7.043, 0.313, 7.453], [-4.695, 1.877, 7.453], [-9.39, 3.753, 7.453], [-11.738, 2.189, 7.453], [-14.085, -1.877, 6.752], [-11.738, -0.313, 6.752], [-16.433, 1.564, 6.752], [-18.78, 0.0, 6.752], [-4.695, -0.626, 6.752], [-2.348, 0.938, 6.752], [-7.043, 2.815, 6.752], [-9.39, 1.251, 6.752]]}}], "run_times": ["starting structure from the learned potential PET-MAD, 2 runs (155 to 171 atoms): 121 to 122 s each on 16 vCPUs (Intel Xeon).", "r²SCAN+rVV10 relaxation in our DFT code, 2 runs (155 to 171 atoms): 3,020 to 5,012 s each on 60 vCPUs (Intel Xeon).", "r²SCAN+rVV10 single point in our DFT code, 2 runs (155 to 171 atoms): 374 to 380 s each on 60 vCPUs (AMD EPYC, Intel Xeon).", "r²SCAN+rVV10 single points on the whole and its two parts in our DFT code, 2 runs (155 to 171 atoms): 318 to 569 s each on 60 vCPUs (AMD EPYC, Intel Xeon)."]}